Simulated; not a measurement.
{"formula": "BaMo2O4(PO4)2", "space_group": "P2_1/c", "property": "infrared spectrum", "method": {"name": "r²SCAN, from the harmonic vibrations at Γ and the Born charges", "program": "dft", "known_error": "In our tests of r²SCAN on 200 measured infrared and Raman lines of 41 crystals, half of the frequencies were within 1.6% and nine in ten within 7%, soft ones worst, but no intensity was compared with a measurement."}, "notes": ["By symmetry, the optical modes are 24Ag + 24Bg, seen in Raman spectra alone; and 26Au + 25Bu, seen in infrared spectra alone.", "Only a few kinds of bond are examined in naming a mode's motion, so it may also stretch others.", "The lines are at their harmonic, transverse frequencies. Stability away from Γ wasn't calculated. Intensities are areas, averaged over directions and for a mole of the formula as it's written. A relative one has the largest as 100, and is null where symmetry forbids the line. Brackets give the direction of the field that is absorbed. Only the main shares of the kinetic energy are given.", "The remaining notes are on the crystal's structure and ground state.", "In a wide-gap oxide of Ti, V, Nb, Ta, Mo or W, the gap in r²SCAN is typically 0 to 15% below the measured edge of absorption, by our tests."], "caution": "Some of these results are doubtful; see the notes after them.", "values": {"infrared_active_lines": 51, "strongest_line_cm-1": 951, "its_intensity_km_per_mol": 2540, "total_intensity_km_per_mol": 16518, "highest_polar_longitudinal_frequency_cm-1": 1137, "lines": [{"frequency_cm-1": 55, "symmetry": "Au (∥ b)", "relative_intensity": 0, "raman_active": false, "kinetic_energy": "Mo 34%, Ba 32%, O 30%"}, {"frequency_cm-1": 56, "symmetry": "Bu (⊥ b)", "relative_intensity": 0, "raman_active": false, "kinetic_energy": "Ba 72%, O 19%"}, {"frequency_cm-1": 69, "symmetry": "Au (∥ b)", "relative_intensity": 0, "raman_active": false, "kinetic_energy": "Ba 81%"}, {"frequency_cm-1": 76, "symmetry": "Ag", "relative_intensity": null, "raman_active": true, "kinetic_energy": "O 50%, Mo 40%"}, {"frequency_cm-1": 77, "symmetry": "Bu (⊥ b)", "relative_intensity": 3, "raman_active": false, "kinetic_energy": "Ba 75%, O 16%"}, {"frequency_cm-1": 85, "symmetry": "Au (∥ b)", "relative_intensity": 0, "raman_active": false, "kinetic_energy": "Ba 57%, Mo 23%, O 16%"}, {"frequency_cm-1": 86, "symmetry": "Bg", "relative_intensity": null, "raman_active": true, "kinetic_energy": "Mo 55%, O 34%"}, {"frequency_cm-1": 93, "symmetry": "Ag", "relative_intensity": null, "raman_active": true, "kinetic_energy": "Mo 57%, O 39%"}, {"frequency_cm-1": 97, "symmetry": "Au (∥ b)", "relative_intensity": 4, "raman_active": false, "kinetic_energy": "Ba 73%"}, {"frequency_cm-1": 100, "symmetry": "Bu (⊥ b)", "relative_intensity": 1, "raman_active": false, "kinetic_energy": "Ba 62%, O 21%"}, {"frequency_cm-1": 116, "symmetry": "Bg", "relative_intensity": null, "raman_active": true, "kinetic_energy": "O 72%, Mo 27%"}, {"frequency_cm-1": 125, "symmetry": "Ag", "relative_intensity": null, "raman_active": true, "kinetic_energy": "Mo 57%, O 39%"}, {"frequency_cm-1": 132, "symmetry": "Au (∥ b)", "relative_intensity": 0, "raman_active": false, "kinetic_energy": "O 35%, Mo 35%, Ba 23%"}, {"frequency_cm-1": 137, "symmetry": "Bu (⊥ b)", "relative_intensity": 0, "raman_active": false, "kinetic_energy": "O 67%, Ba 21%"}, {"frequency_cm-1": 142, "symmetry": "Bg", "relative_intensity": null, "raman_active": true, "kinetic_energy": "Mo 60%, O 38%"}, {"frequency_cm-1": 142, "symmetry": "Bu (⊥ b)", "relative_intensity": 2, "raman_active": false, "kinetic_energy": "Mo 47%, O 42%"}, {"frequency_cm-1": 162, "symmetry": "Bg", "relative_intensity": null, "raman_active": true, "kinetic_energy": "O 85%"}, {"frequency_cm-1": 163, "symmetry": "Ag", "relative_intensity": null, "raman_active": true, "kinetic_energy": "O 85%"}, {"frequency_cm-1": 164, "symmetry": "Bu (⊥ b)", "relative_intensity": 1, "raman_active": false, "kinetic_energy": "O 83%"}, {"frequency_cm-1": 166, "symmetry": "Au (∥ b)", "relative_intensity": 0, "raman_active": false, "kinetic_energy": "O 93%"}, {"frequency_cm-1": 173, "symmetry": "Ag", "relative_intensity": null, "raman_active": true, "kinetic_energy": "O 86%"}, {"frequency_cm-1": 176, "symmetry": "Bg", "relative_intensity": null, "raman_active": true, "kinetic_energy": "O 71%, Mo 26%"}, {"frequency_cm-1": 193, "symmetry": "Bg", "relative_intensity": null, "raman_active": true, "kinetic_energy": "O 76%"}, {"frequency_cm-1": 196, "symmetry": "Ag", "relative_intensity": null, "raman_active": true, "kinetic_energy": "O 60%, Mo 25%, P 15%"}, {"frequency_cm-1": 197, "symmetry": "Au (∥ b)", "relative_intensity": 1, "raman_active": false, "kinetic_energy": "O 90%"}, {"frequency_cm-1": 206, "symmetry": "Bu (⊥ b)", "relative_intensity": 2, "raman_active": false, "kinetic_energy": "O 92%"}, {"frequency_cm-1": 216, "symmetry": "Au (∥ b)", "relative_intensity": 0, "raman_active": false, "kinetic_energy": "O 85%"}, {"frequency_cm-1": 219, "symmetry": "Bg", "relative_intensity": null, "raman_active": true, "kinetic_energy": "O 67%, P 25%"}, {"frequency_cm-1": 227, "symmetry": "Bu (⊥ b)", "relative_intensity": 13, "raman_active": false, "kinetic_energy": "O 56%, Mo 28%, P 15%"}, {"frequency_cm-1": 229, "symmetry": "Ag", "relative_intensity": null, "raman_active": true, "kinetic_energy": "O 79%, P 21%"}, {"frequency_cm-1": 229, "symmetry": "Au (∥ b)", "relative_intensity": 0, "raman_active": false, "kinetic_energy": "O 59%, Mo 20%, P 19%"}, {"frequency_cm-1": 242, "symmetry": "Ag", "relative_intensity": null, "raman_active": true, "kinetic_energy": "O 71%, P 20%"}, {"frequency_cm-1": 249, "symmetry": "Bg", "relative_intensity": null, "raman_active": true, "kinetic_energy": "O 87%"}, {"frequency_cm-1": 258, "symmetry": "Bu (⊥ b)", "relative_intensity": 44, "raman_active": false, "kinetic_energy": "O 63%, Mo 27%"}, {"frequency_cm-1": 263, "symmetry": "Au (∥ b)", "relative_intensity": 7, "raman_active": false, "kinetic_energy": "O 56%, Mo 28%, P 16%"}, {"frequency_cm-1": 264, "symmetry": "Bu (⊥ b)", "relative_intensity": 33, "raman_active": false, "kinetic_energy": "O 65%, Mo 20%"}, {"frequency_cm-1": 268, "symmetry": "Ag", "relative_intensity": null, "raman_active": true, "kinetic_energy": "O 89%"}, {"frequency_cm-1": 278, "symmetry": "Bg", "relative_intensity": null, "raman_active": true, "kinetic_energy": "O 69%, P 19%"}, {"frequency_cm-1": 278, "symmetry": "Au (∥ b)", "relative_intensity": 1, "raman_active": false, "kinetic_energy": "O 68%, Mo 29%"}, {"frequency_cm-1": 289, "symmetry": "Au (∥ b)", "relative_intensity": 0, "raman_active": false, "kinetic_energy": "O 97%"}, {"frequency_cm-1": 289, "symmetry": "Bg", "relative_intensity": null, "raman_active": true, "kinetic_energy": "O 79%, Mo 18%"}, {"frequency_cm-1": 292, "symmetry": "Ag", "relative_intensity": null, "raman_active": true, "kinetic_energy": "O 86%"}, {"frequency_cm-1": 299, "symmetry": "Bg", "relative_intensity": null, "raman_active": true, "kinetic_energy": "O 92%"}, {"frequency_cm-1": 301, "symmetry": "Bu (⊥ b)", "relative_intensity": 9, "raman_active": false, "kinetic_energy": "O 89%"}, {"frequency_cm-1": 305, "symmetry": "Ag", "relative_intensity": null, "raman_active": true, "kinetic_energy": "O 86%"}, {"frequency_cm-1": 317, "symmetry": "Au (∥ b)", "relative_intensity": 0, "raman_active": false, "kinetic_energy": "O 92%"}, {"frequency_cm-1": 318, "symmetry": "Bu (⊥ b)", "relative_intensity": 0, "raman_active": false, "kinetic_energy": "O 94%"}, {"frequency_cm-1": 386, "symmetry": "Bg", "relative_intensity": null, "raman_active": true, "kinetic_energy": "O 86%"}, {"frequency_cm-1": 387, "symmetry": "Bu (⊥ b)", "relative_intensity": 7, "raman_active": false, "kinetic_energy": "O 94%"}, {"frequency_cm-1": 390, "symmetry": "Au (∥ b)", "relative_intensity": 0, "raman_active": false, "kinetic_energy": "O 96%"}, {"frequency_cm-1": 390, "symmetry": "Bu (⊥ b)", "relative_intensity": 9, "raman_active": false, "kinetic_energy": "O 88%"}, {"frequency_cm-1": 392, "symmetry": "Ag", "relative_intensity": null, "raman_active": true, "kinetic_energy": "O 82%, Mo 18%"}, {"frequency_cm-1": 395, "symmetry": "Au (∥ b)", "relative_intensity": 5, "raman_active": false, "kinetic_energy": "O 81%, Mo 19%"}, {"frequency_cm-1": 405, "symmetry": "Ag", "relative_intensity": null, "raman_active": true, "kinetic_energy": "O 91%"}, {"frequency_cm-1": 411, "symmetry": "Bg", "relative_intensity": null, "raman_active": true, "kinetic_energy": "O 92%"}, {"frequency_cm-1": 429, "symmetry": "Au (∥ b)", "relative_intensity": 0, "raman_active": false, "kinetic_energy": "O 94%"}, {"frequency_cm-1": 430, "symmetry": "Bu (⊥ b)", "relative_intensity": 27, "raman_active": false, "kinetic_energy": "O 95%"}, {"frequency_cm-1": 441, "symmetry": "Ag", "relative_intensity": null, "raman_active": true, "kinetic_energy": "O 99%"}, {"frequency_cm-1": 443, "symmetry": "Bg", "relative_intensity": null, "raman_active": true, "kinetic_energy": "O 98%"}, {"frequency_cm-1": 458, "symmetry": "Bu (⊥ b)", "relative_intensity": 6, "raman_active": false, "kinetic_energy": "O 97%"}, {"frequency_cm-1": 469, "symmetry": "Au (∥ b)", "relative_intensity": 4, "raman_active": false, "kinetic_energy": "O 98%"}, {"frequency_cm-1": 480, "symmetry": "Ag", "relative_intensity": null, "raman_active": true, "kinetic_energy": "O 96%"}, {"frequency_cm-1": 496, "symmetry": "Bg", "relative_intensity": null, "raman_active": true, "kinetic_energy": "O 95%"}, {"frequency_cm-1": 544, "symmetry": "Au (∥ b)", "relative_intensity": 0, "raman_active": false, "kinetic_energy": "O 64%, P 31%"}, {"frequency_cm-1": 549, "symmetry": "Ag", "relative_intensity": null, "raman_active": true, "kinetic_energy": "O 67%, P 28%"}, {"frequency_cm-1": 555, "symmetry": "Bu (⊥ b)", "relative_intensity": 3, "raman_active": false, "kinetic_energy": "O 58%, P 36%"}, {"frequency_cm-1": 561, "symmetry": "Bg", "relative_intensity": null, "raman_active": true, "kinetic_energy": "O 60%, P 33%"}, {"frequency_cm-1": 567, "symmetry": "Bu (⊥ b)", "relative_intensity": 5, "raman_active": false, "kinetic_energy": "O 74%, P 25%"}, {"frequency_cm-1": 575, "symmetry": "Au (∥ b)", "relative_intensity": 4, "raman_active": false, "kinetic_energy": "O 71%, P 26%"}, {"frequency_cm-1": 576, "symmetry": "Bg", "relative_intensity": null, "raman_active": true, "kinetic_energy": "O 76%, P 22%"}, {"frequency_cm-1": 580, "symmetry": "Ag", "relative_intensity": null, "raman_active": true, "kinetic_energy": "O 74%, P 23%"}, {"frequency_cm-1": 622, "symmetry": "Ag", "relative_intensity": null, "raman_active": true, "kinetic_energy": "O 73%, P 24%"}, {"frequency_cm-1": 628, "symmetry": "Bg", "relative_intensity": null, "raman_active": true, "kinetic_energy": "O 74%, P 23%"}, {"frequency_cm-1": 629, "symmetry": "Au (∥ b)", "relative_intensity": 9, "raman_active": false, "kinetic_energy": "O 72%, P 25%"}, {"frequency_cm-1": 642, "symmetry": "Bu (⊥ b)", "relative_intensity": 6, "raman_active": false, "kinetic_energy": "O 70%, P 26%"}, {"frequency_cm-1": 903, "symmetry": "Ag", "relative_intensity": null, "raman_active": true, "kinetic_energy": "O 82%"}, {"frequency_cm-1": 905, "symmetry": "Bu (⊥ b)", "relative_intensity": 67, "raman_active": false, "kinetic_energy": "O 83%"}, {"frequency_cm-1": 917, "symmetry": "Au (∥ b)", "relative_intensity": 34, "raman_active": false, "kinetic_energy": "O 80%"}, {"frequency_cm-1": 918, "symmetry": "Bg", "relative_intensity": null, "raman_active": true, "kinetic_energy": "O 77%, P 16%"}, {"frequency_cm-1": 925, "symmetry": "Bu (⊥ b)", "relative_intensity": 92, "raman_active": false, "kinetic_energy": "O 77%, P 16%"}, {"frequency_cm-1": 929, "symmetry": "Au (∥ b)", "relative_intensity": 7, "raman_active": false, "kinetic_energy": "O 77%, P 17%", "motion": "stretches P–O"}, {"frequency_cm-1": 939, "symmetry": "Ag", "relative_intensity": null, "raman_active": true, "kinetic_energy": "O 65%, P 32%", "motion": "stretches P–O"}, {"frequency_cm-1": 946, "symmetry": "Bg", "relative_intensity": null, "raman_active": true, "kinetic_energy": "O 71%, P 21%", "motion": "stretches P–O"}, {"frequency_cm-1": 951, "symmetry": "Bu (⊥ b)", "relative_intensity": 100, "raman_active": false, "kinetic_energy": "O 69%, P 27%", "motion": "stretches P–O"}, {"frequency_cm-1": 952, "symmetry": "Au (∥ b)", "relative_intensity": 10, "raman_active": false, "kinetic_energy": "O 71%, P 25%", "motion": "stretches P–O"}, {"frequency_cm-1": 957, "symmetry": "Bg", "relative_intensity": null, "raman_active": true, "kinetic_energy": "O 77%"}, {"frequency_cm-1": 965, "symmetry": "Ag", "relative_intensity": null, "raman_active": true, "kinetic_energy": "O 83%"}, {"frequency_cm-1": 978, "symmetry": "Ag", "relative_intensity": null, "raman_active": true, "kinetic_energy": "O 63%, P 35%", "motion": "stretches P–O"}, {"frequency_cm-1": 983, "symmetry": "Au (∥ b)", "relative_intensity": 53, "raman_active": false, "kinetic_energy": "O 63%, P 35%", "motion": "stretches P–O"}, {"frequency_cm-1": 987, "symmetry": "Bu (⊥ b)", "relative_intensity": 0, "raman_active": false, "kinetic_energy": "O 100%", "motion": "stretches P–O"}, {"frequency_cm-1": 988, "symmetry": "Bg", "relative_intensity": null, "raman_active": true, "kinetic_energy": "O 98%", "motion": "stretches P–O"}, {"frequency_cm-1": 994, "symmetry": "Au (∥ b)", "relative_intensity": 3, "raman_active": false, "kinetic_energy": "O 97%", "motion": "stretches P–O"}, {"frequency_cm-1": 1017, "symmetry": "Ag", "relative_intensity": null, "raman_active": true, "kinetic_energy": "O 96%", "motion": "stretches P–O"}, {"frequency_cm-1": 1028, "symmetry": "Bg", "relative_intensity": null, "raman_active": true, "kinetic_energy": "O 64%, P 33%", "motion": "stretches P–O"}, {"frequency_cm-1": 1043, "symmetry": "Bu (⊥ b)", "relative_intensity": 72, "raman_active": false, "kinetic_energy": "O 57%, P 41%", "motion": "stretches P–O"}, {"frequency_cm-1": 1051, "symmetry": "Ag", "relative_intensity": null, "raman_active": true, "kinetic_energy": "O 58%, P 40%", "motion": "stretches P–O"}, {"frequency_cm-1": 1105, "symmetry": "Bu (⊥ b)", "relative_intensity": 3, "raman_active": false, "kinetic_energy": "O 68%, P 30%", "motion": "stretches P–O"}, {"frequency_cm-1": 1127, "symmetry": "Bg", "relative_intensity": null, "raman_active": true, "kinetic_energy": "O 64%, P 35%", "motion": "stretches P–O"}, {"frequency_cm-1": 1133, "symmetry": "Au (∥ b)", "relative_intensity": 1, "raman_active": false, "kinetic_energy": "O 63%, P 37%", "motion": "stretches P–O"}]}, "structure": {"cell": {"a": 6.396, "b": 7.174, "c": 10.045, "beta": 95.04}, "sites": [["Ba", "2a", 0, 0, 0], ["Mo", "4e", 0.273, 0.0324, 0.6745], ["P", "4e", 0.2356, 0.0554, 0.344], ["O", "4e", 0.0437, 0.5745, 0.8156], ["O", "4e", 0.2197, 0.1644, 0.4731], ["O", "4e", 0.231, 0.6808, 0.1016], ["O", "4e", 0.2499, 0.1784, 0.2203], ["O", "4e", 0.3155, 0.5226, 0.3394], ["O", "4e", 0.4335, 0.5709, 0.857]], "relaxed_in": "r²SCAN", "starting_structure": "a measured one from the Crystallography Open Database"}, "ground_state": {"method": "r²SCAN", "program": "dft", "energy_above_hull_meV_per_atom": 0, "magnetic_order": "none"}, "notes_on_the_results": {"notes": ["The second strongest line, at 925 cm⁻¹, is 92% as strong as the strongest, so a small error could make them change places.", "The Born charges, as means over directions and each element's atoms, are 2.99 for Ba, 5.28 for Mo, 4.27 for P and −1.84 for O. A line's dipole needn't follow from the mean Born charges, since their principal values run from 2.36 to 3.41 for Ba, from 3.96 to 6.31 for Mo, from 2.98 to 5.48 for P and from −4.68 to −0.52 for O."]}, "run_times": {"this_property": ["r²SCAN DFPT Γ-point phonons, permittivity and Born charges with their ground state (34 atoms, 24 k-points, further k-points of its own for the field's response): 1.9 min on 16 vCPUs (AMD EPYC)."]}}